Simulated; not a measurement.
{"formula": "Cd5OS4", "space_group": "I-4m2", "property": "point defect", "of": {"defect": "Tb on Cd's site", "site": ["Cd", "4e", 0, 0, 0.2165]}, "method": {"name": "r²SCAN supercell at one k-point, searched from several starting structures in PBEsol, corrected for its size, and set against HSE06's band edges, with the 4f electrons of Tb held in the core, as many as Tb³⁺ has", "program": "VASP 6.6.1, with our DFT code for the band edges and the permittivity, and pydefect 0.10.1 for the correction", "known_error": "This sort of defect wasn't checked systematically, but donors' levels deeper than 0.1 eV were 0.4 eV from measured ones on average, and anion vacancies' 0.6 eV; any level at which the 4f shell of Tb gains or loses an electron is missing, and so is any charge that needs one; formation energies were 0.5 eV off for Schottky and Frenkel pairs, nearly all in halides, and a like calculation of neutral oxygen vacancies was 0.8 eV off."}, "notes": ["Only the nearest neighbours are listed, so longer bonds may be left out.", "The remaining notes are on the crystal's structure and ground state.", "The gap of an oxide of Zn, Cd, In or tetravalent Sn in r²SCAN is often half the real one."], "caution": "Some of these results are doubtful; see the notes after them.", "values": {"host_band_gap_eV": 1.74, "stable_charges": [1, 0], "transition_levels": [{"charges": "+1/0", "above_valence_band_eV": 1.72, "below_conduction_band_eV": 0.02, "kind": "shallow donor"}], "formation_energy_with_fermi_level_at_valence_band_top_eV": {"+1": -0.19, "0": 1.53}, "formation_energy_with_fermi_level_in_mid_gap_eV": 0.68, "growth_for_these_energies": {"favours_the_defect": "most", "chemical_potentials_from_elements_at_0_K_eV": {"Tb": -5.91, "Cd": 0.0}, "in_equilibrium_with": ["the phases into which the crystal would decompose, in its place", "elemental Cd", "solid CdO from the Materials Project", "solid Tb₂O₃ from the Materials Project"]}}, "structure": {"cell": {"a": 4.093, "c": 27.639}, "sites": [["Cd", "2a", 0, 0, 0], ["Cd", "4e", 0, 0, 0.2165], ["Cd", "4e", 0, 0, 0.3913], ["O", "2c", 0, 0.5, 0.25], ["S", "4f", 0, 0.5, 0.0543], ["S", "4f", 0, 0.5, 0.6627]], "relaxed_in": "r²SCAN", "starting_structure": "a calculated one, made by putting other elements into a structure from the Materials Project or the Crystallography Open Database and relaxing it with the learned potential PET-OMat"}, "ground_state": {"method": "r²SCAN", "program": "our DFT code", "energy_above_hull_meV_per_atom": 48, "magnetic_order": "none"}, "notes_on_the_results": {"notes": ["Charges from +1 to −1 were calculated, in a supercell of 90 atoms whose images lie 12.3 Å apart. There, at one mean-value k-point, away from Γ, VASP relaxed ten defect structures with PBEsol, and then, with r²SCAN, the best at each charge that the defect held. A relaxation stops, often at its first step in the second functional, once it is predicted to gain under 4 meV more in the first or 8 meV in the second, and that gain is counted. One that runs out of steps may have up to 50 meV left. The size correction (after Kumagai and Oba) uses a static permittivity of 9.7 to 10.2 by axis. Of three sites it is on the one that is lowest at a charge of +1, by 1.56 and 1.59 eV in PBEsol. Its other charges were started only there, and on another site its levels may differ.", "Aligned by the mean electrostatic potential, HSE06's valence-band top lies 0.40 eV below r²SCAN's, and its conduction-band bottom 0.18 eV above r²SCAN's, whose gap is 1.16 eV with the supercell's settings. Unless it is said below, a deep level stays put while those edges move, so its depth changes by that edge's shift.", "The level (+1/0) is shallow: no deeper state of its electron was found by a search that began in PBEsol, and a hydrogen-like model with a calculated band mass of 0.16 free-electron masses binds it by roughly 0.022 eV.", "At a charge of +1, it has 2 O at 2.16 Å and 2 S at 2.65 Å, where Cd had 2 O at 2.25 Å and 2 S at 2.53 Å.", "The competing phases have Tb only as trivalent, so a real phase with another valence could raise the defect's least cost. These energies put the crystal 48 meV per atom above its competing phases of other formulas, so it is taken as level with them, which narrows the chemical potentials' range or fixes them.", "The 4f electrons of Tb are held in the core, so any band edge, level or trapping that they would bring is left out. At a charge of −1 the extra electrons spread widely from each of the search's usual starting structures that settled in PBEsol, whose conduction band lies too low. So three distorted starting structures were relaxed again at a k-point where that band lies 0.71 eV higher. None gave a settled structure with those electrons localised in the gap. A DX centre isn't ruled out.", "O₂ is taken as no richer than at 1000 K and 1 bar, and all else is at 0 K. With the Fermi level less than 0.19 eV above the valence-band top its energy is below zero, so it would form until it had pushed the Fermi level back."]}, "run_times": {"this_property": ["Our DFT code, r²SCAN single point (10 atoms, 49 k-points): 9 s on 4 vCPUs (AMD EPYC).", "Our DFT code, HSE06 single point with band energies (10 atoms, 81 k-points, bands at 1 k-point): 65 s on 16 vCPUs (AMD EPYC).", "Our DFT code, r²SCAN single point with band energies (10 atoms, 147 k-points, bands at 4 k-points): 14 s on 4 vCPUs (AMD EPYC).", "Our DFT code, r²SCAN DFPT Γ-point phonons, permittivity and Born charges with their ground state (10 atoms, 128 k-points, further k-points of its own for the field's response): 92 s on 16 vCPUs (AMD EPYC).", "pydefect, finite-size charge corrections, 9 runs: 2 to 3 s each on 4 vCPUs (AMD EPYC), summing to 26 s.", "Its runs, timed or not, include those on the perfect crystal, and any on an element, but not those behind its hull of competing phases."]}}